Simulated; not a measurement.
{"formula": "Sr3TaO6", "space_group": "P2_1/c", "property": "magnetic moments under pressure", "method": {"name": "r²SCAN, from cells of slightly less and more volume with the shape and atoms relaxed, at 0 K", "program": "dft", "known_error": "In our tests of r²SCAN on three strongly magnetic metals, the net moment's fall with pressure was within 12% of the measured one in two of them, but three times too small in YFe₂, and in 29 crystals whose d ln m/d ln V was 1 or more, another meta-GGA found no magnetic order in half, and typically differed by a factor of two in the rest."}, "notes": ["The values leave out spin–orbit coupling.", "The remaining notes are on the crystal's structure and ground state.", "Without a U, r²SCAN can turn an insulating oxide or halide with moments into a metal.", "r²SCAN can give a metal moments that are too large, or that the real one lacks, and can choose the wrong order."], "caution": "The crystal's structure or ground state is in some doubt; see the notes after the results.", "structure": {"cell": {"a": 5.89, "b": 6.157, "c": 10.216, "beta": 124.61}, "sites": [["Sr", "2a", 0, 0, 0], ["Sr", "4e", 0.2226, 0.0535, 0.7415], ["Ta", "2d", 0.5, 0, 0.5], ["O", "4e", 0.1799, 0.1772, 0.4523], ["O", "4e", 0.2586, 0.7359, 0.4293], ["O", "4e", 0.392, 0.0537, 0.2793]], "relaxed_in": "r²SCAN", "starting_structure": "a calculated one from the Alexandria database"}, "values": {"log_moment_slope_with_log_volume": 0.21, "hydrostatic_bulk_modulus_GPa": 106}, "ground_state": {"method": "r²SCAN", "program": "dft", "energy_above_hull_meV_per_atom": 83, "magnetic_order": "ferromagnetic", "kind_of_order_is_decided_in_this_method": false}, "notes_on_the_results": {"notes": ["With 2% less and more volume (steps of 0.02 in ln V), and the shape and atoms relaxed, in the same magnetic order, the pressure changes by +2.22 and −2.02 GPa, which is a bulk modulus of 106 GPa. Each 1% of volume changes a by 0.28%, b by 0.29% and c by 0.42%, and the angles too.", "The integral of the spin density's size, which is 0.12 μB per atom, changes by −0.43% when squeezed and by +0.43% when stretched, so d ln m/d ln V is 0.21. The net moment doesn't change.", "The remaining notes are on the crystal's structure and ground state.", "The magnetic order is undecided, since the lowest states are too close to rank with confidence."]}, "run_times": {"this_property": ["r²SCAN relaxation in a fixed cell, 7 runs (20 atoms, 294 k-points, spin-polarised): from 37 s (1 step) to 77 s (4 steps) on 16 vCPUs (AMD EPYC), summing to 7.0 min."]}}